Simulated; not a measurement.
{"formula": "CsK2MoS4", "space_group": "Fmm2", "property": "altermagnetism and spin splitting", "method": {"name": "r²SCAN+rVV10", "program": "dft", "known_error": "Its classing of a given order agreed with a second analysis for all 137 antiferromagnets in our tests, so it is as sure as the calculated order and structure."}, "notes": ["These values belong to the calculated collinear order, which may well not be the real one, and another order would have others.", "The remaining notes are on the crystal's structure and ground state.", "r²SCAN+rVV10 can choose the wrong magnetic order, or give one to a crystal that really has none."], "caution": "The crystal's structure or ground state is in some doubt; see the notes after the results.", "structure": {"cell": {"a": 9.982, "b": 11.701, "c": 8.349}, "sites": [["Cs", "4a", 0, 0, 0], ["K", "8b", 0.25, 0.25, 0.1024], ["Mo", "4a", 0, 0, 0.4986], ["S", "8c", 0, 0.1659, 0.3586], ["S", "8d", 0.1782, 0, 0.6587]], "relaxed_in": "r²SCAN+rVV10", "starting_structure": "a calculated one from the Alexandria database"}, "values": {"is_altermagnet": false, "largest_spin_moment_within_a_sphere_μB": 0.54}, "ground_state": {"method": "r²SCAN+rVV10", "program": "dft", "energy_above_hull_meV_per_atom": 42, "magnetic_order": "antiferromagnetic"}, "notes_on_the_results": {"notes": ["In the calculated order, spins are opposed in 3/4 of the Mo–Mo pairs at 6.51 Å and in 3/4 at 7.19 Å. The real crystal's pattern can be another.", "It isn't an altermagnet, since a translation takes one spin's atoms to the other's, which makes the two spins' bands the same at every k-point. None of the orders that were searched is one.", "The remaining notes are on the crystal's structure and ground state.", "In its magnetic order, a distortion strains the crystal by up to 0.3% and shifts atoms by up to 0.07 Å, which is averaged out in the structure that is given.", "Calculated moments can open a gap as narrow as this crystal's in one that is really a metal, as r²SCAN's do in TaSe₂, though a real gap may also be wider."]}}